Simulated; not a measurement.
{"formula": "SrLaPS", "space_group": "R3m", "property": "orbital make-up of the electronic states", "method": {"name": "r²SCAN+rVV10, with Löwdin's projections of the states", "program": "our DFT code", "known_error": "In our tests on 61 crystals, our DFT code and VASP agreed within 0.05 eV on a centre and 1 point on a share nine times in ten, but another choice of orbitals often changes a share by 10 to 60% of itself, and typically moves a centre by 0.1 eV, or by 0.3 for an early metal's d and 0.7 for a metal's p."}, "notes": ["Our DFT code projects the states on free atoms' orbitals, made orthogonal by Löwdin's method, and our own script averages over energy, so counts and shares are approximate.", "A shell's centre is the mean energy of the middle 80% of its filled states, over all its element's atoms, and its marks are the means around their 10% and 90% points. Its count includes its share of the bonds, so a formally empty shell has one too.", "Energies are from the valence-band top, and states are counted down to −12 eV, or −17 for La 5d, P 3p and S 3p. A shell may have gaps between its marks, so its centre is a mean and needn't be a level. Weight in a distant band can pull a mark far out, and the centre too.", "The shares of the highest filled and the lowest empty state are means over any states that are degenerate with them. Those within 0.3 eV can differ, since a flatter band nearby can outweigh that state.", "The rest of the states lies in shells that aren't named, such as most elements' outer s, or in no orbital, as between the atoms. Most metals' empty p shells aren't projected on, so their neighbours' counts and shares take in part of that weight.", "The empty d shell of Sr is projected on for the shares, and not for the counts.", "The d shells of Sr and La are wide enough to take in part of the neighbours' states, so their weight in the filled states can be too high.", "The f shell of La is empty in the free atom, so its count is mixed in from other states, and its weight in the filled states depends much on the projection.", "The remaining notes are on the crystal's structure and ground state.", "The gap in r²SCAN+rVV10 is typically 20 to 30% too narrow, by our tests."], "values": {"filled_shells": {"La 5d": {"electrons_per_atom": 1.9, "centre_eV": null, "lower_mark_eV": null, "upper_mark_eV": -0.4}, "La 4f": {"electrons_per_atom": 0.2, "centre_eV": -0.94, "lower_mark_eV": -4.1, "upper_mark_eV": -0.2}, "P 3p": {"electrons_per_atom": 4.4, "centre_eV": -0.7, "lower_mark_eV": -1.9, "upper_mark_eV": -0.3}, "S 3p": {"electrons_per_atom": 5.1, "centre_eV": -2.47, "lower_mark_eV": -3.0, "upper_mark_eV": -1.6}}, "shares_within_0.3_eV_of_the_valence_band_top_percent": {"P 3p": 63, "La 5d": 14, "S 3p": 9, "Sr 4d": 7, "La 4f": 5, "the rest": 3}, "shares_within_0.3_eV_of_the_conduction_band_bottom_percent": {"La 5d": 50, "Sr 4d": 37, "P 3p": 5, "La 4f": 2, "S 3p": 1, "the rest": 3}, "shares_of_the_highest_filled_state_percent": {"P 3p": 61, "S 3p": 16, "La 5d": 12, "La 4f": 8, "Sr 4d": 1, "the rest": 2}, "shares_of_the_lowest_empty_state_percent": {"La 5d": 51, "Sr 4d": 41, "P 3p": 4, "La 4f": 1, "the rest": 3}}, "structure": {"cell": {"a": 4.286, "c": 20.951}, "sites": [["Sr", "3a", 0, 0, 0], ["La", "3a", 0, 0, 0.4956], ["P", "3a", 0, 0, 0.7546], ["S", "3a", 0, 0, 0.2467]], "relaxed_in": "r²SCAN+rVV10", "starting_structure": "a calculated one from the Alexandria database"}, "ground_state": {"method": "r²SCAN+rVV10", "program": "our DFT code", "energy_above_hull_meV_per_atom": 67, "magnetic_order": "none"}, "notes_on_the_results": {"notes": ["Part of La 5d lies far down, among the s bands, which pull its lower mark down to −9.4 eV, and can pull its centre too, which comes out at −2.31 eV, so neither is given as a value."]}, "run_times": {"this_property": ["Our DFT code, r²SCAN+rVV10 single point with density of states, 2 runs (4 atoms, 7×7×7 k-mesh, 15×15×15 k-mesh for the density of states): 16 to 17 s each on 16 vCPUs (AMD EPYC).", "Of these, the runs added for the analysis of the shells (methods run: r²SCAN+rVV10) used 4.5 vCPU-minutes.", "Of these, the runs added for the analysis of the band edges (methods run: r²SCAN+rVV10) used 4.3 vCPU-minutes.", "A calculation may also rest on runs that weren't added for it."]}}